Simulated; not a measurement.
{"property": "core-level binding energies and their shifts (XPS)", "surface": "bare RuAl(110)", "species": "Ru(dmbd)(CO)3 (tricarbonyl(2,3-dimethylbutadiene)ruthenium), after a reaction on the surface. It is split into C8H10O2Ru (bonded to the surface's Al and Ru) and CO (bonded to the surface's Ru). Within the adsorbate 1 Ru–C bond opened.", "structure_from": "r²SCAN+rVV10 in our DFT code relaxed it, after a search with a learned potential. That search was for the whole adsorbate and met this product on the way, so other products may lie lower, and the barrier to it wasn't calculated. In that functional it lies at -4.64 eV from the clean slab and the free adsorbate.", "series": ["Core levels of the products of the adsorption of compounds of Ru on bare RuAl(110), changing the ligands"], "slab": "The slab was cut from the bulk crystal, with 4 atomic layers. The lowest 2 are held at the bulk's places. Here its cell has 33 Ru, 32 Al, 9 C, 10 H and 3 O in all, on 1.00 nm², which makes 1.00 of the added species per nm².", "definition": "A binding energy is the energy that takes one electron out of that atom's core shell, with the other electrons relaxed and the nuclei held, as in the main line of an X-ray photoelectron spectrum (XPS). It counts from the Fermi level. For a shift from a gas, the clean face's work function is added. A shift is this line less the other, so that a positive one is a higher binding energy. Its initial-state part is the change in the depth of the shell's Kohn–Sham level without a hole, and its final-state part is the rest, which is negative where the hole is better screened. Satellites, multiplets and vibrations are left out.", "method": "Plane-wave PAW DFT in VASP 6.6.1, in r²SCAN, RPBE and PBEsol, all on that one structure, with a cutoff of 450 eV, real-space projectors, Gaussian smearing of 0.15 eV, a Γ-centred 3×3 mesh, and the Coulomb kernel cut off across the vacuum. The PAW files are Ru, Al_GW, C, H and O. Each energy is the difference of two self-consistent total energies, with and without the hole (ΔSCF). The hole is spherical and has no spin, and the rest of the core is frozen. The runs have no spin. The electron goes to the Fermi level. Our own classical correction, for a charge and its mirror image with the calculated dipole, takes out the repulsion of the hole's periodic images. Charges are Bader's, from critic2, and count the hole's own. They're only a rough guide to a shift, since a hole makes its atom's basin swell, and the border between two atoms of one element moves easily. So a species' gain of Bader electrons overstates what the hole draws from the slab, most of all where its atom is bonded to the surface. A bond here is a distance within about 0.4 Å of the sum of two covalent radii.", "scale": "The calculation gives only differences, so each functional is made to match one measured line of each element, which no shift depends on: Ru 3d5/2 at 280 eV from the Fermi level in ruthenium (as given by the X-Ray Data Booklet); O 1s at 539.9 eV in H2O gas (as given by Ozaki et al., 2016); C 1s at 290.84 eV in CH4 gas (as given by Wang and Chong, 2025); Al 2p3/2 at 72.7 eV from the Fermi level in aluminium (as given by Preobrajenski et al., 2021).", "known_errors": "Our lab check was on faces of metals, clean and with atoms or small molecules. r²SCAN missed 19 measured shifts of the substrate's own top atoms by 0.07 eV on average, or 20% of their mean size (RPBE by 0.06 eV and PBEsol by 0.06 eV), and by 0.1 at most, and had the right sign in 15 of the 15 of 0.2 eV or more. It missed 34 binding energies by 0.20 eV on average, or 0.05% (RPBE by 0.26 eV and PBEsol by 0.27 eV), and by 0.7 at most. In a change of those from one species or surface to another it missed by 0.29 eV, or 23% of the changes' mean size. That met our own marks. It had no case like this one, with such a species on this sort of substrate, so these values' errors may be larger. A transition metal's own line in a compound is less sure: r²SCAN missed 6 measured shifts of Ti, Cr, Fe and Co between gases by 0.45 eV on average, or 18% (HSE06 by 0.30 eV). The scale of Ru and Al is set in a metallic crystal, and carries over to other materials less well. On such scales r²SCAN's binding energies of gases were off from measurements by -0.1 to +0.1 eV for Sn, -1.2 to -0.3 eV for Ti, -1.1 to -0.3 eV for Cr, +0.3 to +0.4 eV for Fe and +0.2 to +0.9 eV for Co (at most 0.3%), and no other element was tested. A distance between such a line and another element's has that error too, and shifts between like compounds should be surer. On the molecules by which we chose the PAW files, r²SCAN's shifts differed on average from those of all-electron PySCF, whose whole core relaxes, by 0.34 eV for Ru (5%; 3 molecules; 0.07 eV in the final-state part alone), 0.03 eV for O (2%; 8 molecules; 0.05 eV in the final-state part alone), 0.05 eV for C (1%; 10 molecules; 0.03 eV in the final-state part alone) and 0.15 eV for Al (6%; 6 molecules; 0.09 eV in the final-state part alone). In tests on Al, Cu or Ru, a line moved by 0.02 eV on average and 0.07 at most with the holes twice as far apart, at the same coverage (6 holes, in PBEsol); by 0.01 eV on average and 0.02 at most with a finer k-mesh (6 holes, in PBEsol); by 0.04 eV on average and 0.14 at most with a cutoff of 600 eV and exact projectors (6 holes, in r²SCAN). At the top of a tall species the holes' distance moved one by 0.11 eV. No thicker slab of a metal was tested. No shift of a surface species from a free molecule was checked against measurements, and such a one also has the error of the face's vacuum level. The lines are for this coverage, and include the field of the species in the other cells. In three PBEsol tests outside metals, a quarter of the coverage moved a line by 0.14 to 0.37 eV, or 14 to 27% of the species' change to the vacuum level. A line also depends on its structure: bonds 0.02 Å shorter moved one molecule's Hf 4f by 0.22 eV.", "not_calculated": "The lines of 1 further sort of atom in or beside the species.", "substrate": {"about": "Its own lines are of a hole in a supercell of 128 atoms of the bulk crystal, at the slab's calculated lattice. The scales' crystals have lattices of their own, so even a pure metal's line can differ a little from the one that sets its scale.", "binding_energy_eV": {"Ru 3d5/2": {"r²SCAN": 278.67, "RPBE": 278.71, "PBEsol": 278.68}, "Al 2p3/2": {"r²SCAN": 71.62, "RPBE": 71.71, "PBEsol": 71.67}}, "clean_face's_work_function_eV": {"r²SCAN": 4.75, "RPBE": 4.58, "PBEsol": 4.8}, "work_function_with_the_species_in_r²SCAN_eV": 4.42}, "lines": [{"line": "Ru 3d5/2", "atom": "Ru1", "which_is": "Ru in C8H10O2Ru, bonded to 6 C, and to 2 Al of the surface", "atoms_like_it_with_itself": 1, "bond_lengths_ang": {"C": [1.99, 2.01, 2.2, 2.21, 2.24, 2.32], "surface Al": [2.57, 2.58]}, "height_over_the_clean_face's_outermost_heavy_atom_ang": 2.1, "binding_energy_eV": {"r²SCAN": 279.78, "RPBE": 279.78, "PBEsol": 279.72}, "shifts": [{"from": "the substrate's own line", "eV": {"r²SCAN": 1.12, "RPBE": 1.07, "PBEsol": 1.04}, "initial-state_part_in_r²SCAN_eV": 0.9, "final-state_part_in_r²SCAN_eV": 0.22}, {"from": "free Ru(dmbd)(CO)3's Ru bonded to 7 C", "eV": {"r²SCAN": -2.88, "RPBE": -2.85, "PBEsol": -2.7}, "initial-state_part_in_r²SCAN_eV": -0.4, "final-state_part_in_r²SCAN_eV": -2.48}], "in_r²SCAN": {"bader_charge_without_and_with_the_hole_e": [0.07, -0.19], "species'_gain_of_bader_electrons_with_the_hole": 0.91, "correction_for_the_hole's_images_already_included_eV": 0.0}}, {"line": "O 1s", "atom": "O2", "which_is": "O in C8H10O2Ru, bonded to C, and to Ru of the surface", "atoms_like_it_with_itself": 2, "bond_lengths_ang": {"C": [1.24], "surface Ru": [2.19]}, "height_over_the_clean_face's_outermost_heavy_atom_ang": 2.2, "binding_energy_eV": {"r²SCAN": 530.71, "RPBE": 530.74, "PBEsol": 530.9}, "shifts": [{"from": "free Ru(dmbd)(CO)3's O bonded to C", "eV": {"r²SCAN": -3.71, "RPBE": -3.66, "PBEsol": -3.48}, "initial-state_part_in_r²SCAN_eV": -0.66, "final-state_part_in_r²SCAN_eV": -3.05}], "in_r²SCAN": {"bader_charge_without_and_with_the_hole_e": [-1.13, -0.76], "species'_gain_of_bader_electrons_with_the_hole": 0.87, "correction_for_the_hole's_images_already_included_eV": 0.0}}, {"line": "C 1s", "atom": "C3", "which_is": "C in CO, bonded to O, and to 2 Ru of the surface", "atoms_like_it_with_itself": 1, "bond_lengths_ang": {"O": [1.19], "surface Ru": [1.98, 2.06]}, "height_over_the_clean_face's_outermost_heavy_atom_ang": 1.5, "binding_energy_eV": {"r²SCAN": 285.43, "RPBE": 285.37, "PBEsol": 285.57}, "shifts": [{"from": "free Ru(dmbd)(CO)3's C bonded to O and Ru", "eV": {"r²SCAN": -2.83, "RPBE": -2.74, "PBEsol": -2.63}, "initial-state_part_in_r²SCAN_eV": 0.06, "final-state_part_in_r²SCAN_eV": -2.89}], "in_r²SCAN": {"bader_charge_without_and_with_the_hole_e": [0.54, -0.13], "species'_gain_of_bader_electrons_with_the_hole": 1.12, "correction_for_the_hole's_images_already_included_eV": 0.0}}, {"line": "C 1s", "atom": "C4", "which_is": "C in C8H10O2Ru, bonded to O and Ru, and to 2 Ru and Al of the surface", "atoms_like_it_with_itself": 2, "bond_lengths_ang": {"O": [1.24], "Ru": [2.01], "surface Ru": [2.12, 2.29], "surface Al": [2.28]}, "height_over_the_clean_face's_outermost_heavy_atom_ang": 1.7, "binding_energy_eV": {"r²SCAN": 285.18, "RPBE": 285.19, "PBEsol": 285.4}, "shifts": [{"from": "free Ru(dmbd)(CO)3's C bonded to O and Ru", "eV": {"r²SCAN": -3.08, "RPBE": -2.93, "PBEsol": -2.81}, "initial-state_part_in_r²SCAN_eV": 0.05, "final-state_part_in_r²SCAN_eV": -3.13}], "in_r²SCAN": {"bader_charge_without_and_with_the_hole_e": [0.34, -0.33], "species'_gain_of_bader_electrons_with_the_hole": 1.04, "correction_for_the_hole's_images_already_included_eV": 0.0}}, {"line": "O 1s", "atom": "O5", "which_is": "O in CO, bonded to C", "atoms_like_it_with_itself": 1, "bond_lengths_ang": {"C": [1.19]}, "height_over_the_clean_face's_outermost_heavy_atom_ang": 2.6, "binding_energy_eV": {"r²SCAN": 530.69, "RPBE": 530.69, "PBEsol": 530.82}, "shifts": [{"from": "free Ru(dmbd)(CO)3's O bonded to C", "eV": {"r²SCAN": -3.73, "RPBE": -3.71, "PBEsol": -3.56}, "initial-state_part_in_r²SCAN_eV": -0.71, "final-state_part_in_r²SCAN_eV": -3.02}], "in_r²SCAN": {"bader_charge_without_and_with_the_hole_e": [-1.15, -0.75], "species'_gain_of_bader_electrons_with_the_hole": 0.96, "correction_for_the_hole's_images_already_included_eV": 0.0}}, {"line": "C 1s", "atom": "C6", "which_is": "C in C8H10O2Ru, bonded to 2 H, C and Ru", "atoms_like_it_with_itself": 2, "bond_lengths_ang": {"H": [1.08, 1.08], "C": [1.41], "Ru": [2.2]}, "height_over_the_clean_face's_outermost_heavy_atom_ang": 4.1, "doubt": "The hole draws much of an electron from the slab, although it lies over 4 Å above the surface. That state may be weak in a spectrum, whose main line would then lie higher.", "binding_energy_eV": {"r²SCAN": 283.34, "RPBE": 283.41, "PBEsol": 283.49}, "shifts": [{"from": "free Ru(dmbd)(CO)3's C bonded to 2 H, C and Ru", "eV": {"r²SCAN": -1.74, "RPBE": -1.77, "PBEsol": -1.67}, "initial-state_part_in_r²SCAN_eV": 0.34, "final-state_part_in_r²SCAN_eV": -2.08}], "in_r²SCAN": {"bader_charge_without_and_with_the_hole_e": [-0.1, -1.21], "species'_gain_of_bader_electrons_with_the_hole": 0.89, "range_of_the_like_atoms'_initial-state_shifts_from_this_one_eV": [0.0, 0.24], "correction_for_the_hole's_images_already_included_eV": -0.04}}, {"line": "C 1s", "atom": "C7", "which_is": "C in C8H10O2Ru, bonded to 3 C and Ru", "atoms_like_it_with_itself": 2, "bond_lengths_ang": {"C": [1.41, 1.44, 1.5], "Ru": [2.21]}, "height_over_the_clean_face's_outermost_heavy_atom_ang": 4.2, "doubt": "The hole draws much of an electron from the slab, although it lies over 4 Å above the surface. That state may be weak in a spectrum, whose main line would then lie higher.", "binding_energy_eV": {"r²SCAN": 284.34, "RPBE": 284.36, "PBEsol": 284.49}, "shifts": [{"from": "free Ru(dmbd)(CO)3's C bonded to 3 C and Ru", "eV": {"r²SCAN": -1.93, "RPBE": -1.96, "PBEsol": -1.85}, "initial-state_part_in_r²SCAN_eV": 0.19, "final-state_part_in_r²SCAN_eV": -2.12}], "in_r²SCAN": {"bader_charge_without_and_with_the_hole_e": [-0.15, -1.22], "species'_gain_of_bader_electrons_with_the_hole": 0.88, "range_of_the_like_atoms'_initial-state_shifts_from_this_one_eV": [0.0, 0.12], "correction_for_the_hole's_images_already_included_eV": -0.04}}, {"line": "C 1s", "atom": "C8", "which_is": "C in C8H10O2Ru, bonded to 3 H and C", "atoms_like_it_with_itself": 2, "bond_lengths_ang": {"H": [1.09, 1.09, 1.1], "C": [1.5]}, "height_over_the_clean_face's_outermost_heavy_atom_ang": 4.9, "doubt": "The hole draws much of an electron from the slab, although it lies over 4 Å above the surface. That state may be weak in a spectrum, whose main line would then lie higher.", "binding_energy_eV": {"r²SCAN": 284.65, "RPBE": 284.7, "PBEsol": 284.66}, "shifts": [{"from": "free Ru(dmbd)(CO)3's C bonded to 3 H and C", "eV": {"r²SCAN": -1.52, "RPBE": -1.54, "PBEsol": -1.46}, "initial-state_part_in_r²SCAN_eV": -0.03, "final-state_part_in_r²SCAN_eV": -1.49}], "in_r²SCAN": {"bader_charge_without_and_with_the_hole_e": [0.02, -1.1], "species'_gain_of_bader_electrons_with_the_hole": 0.79, "range_of_the_like_atoms'_initial-state_shifts_from_this_one_eV": [0.0, 0.12], "correction_for_the_hole's_images_already_included_eV": -0.2}}, {"line": "Al 2p3/2", "atom": "Al9", "which_is": "surface Al bonded to 6 Ru and 4 Al, and to 2 C and Ru of the species", "atoms_like_it_with_itself": 1, "bond_lengths_ang": {"Ru": [2.47, 2.49, 2.56, 2.56, 2.61, 2.69], "Al": [2.88, 2.9, 2.91, 3.02], "species C": [2.28, 2.34], "species Ru": [2.58]}, "height_over_the_clean_face's_outermost_heavy_atom_ang": -0.1, "binding_energy_eV": {"r²SCAN": 72.26, "RPBE": 72.32, "PBEsol": 72.28}, "shifts": [{"from": "the substrate's own line", "eV": {"r²SCAN": 0.64, "RPBE": 0.61, "PBEsol": 0.61}, "initial-state_part_in_r²SCAN_eV": 0.66, "final-state_part_in_r²SCAN_eV": -0.02}], "in_r²SCAN": {"bader_charge_without_and_with_the_hole_e": [2.05, 0.74], "correction_for_the_hole's_images_already_included_eV": 0.0}}, {"line": "Ru 3d5/2", "atom": "Ru10", "which_is": "surface Ru bonded to 6 Al and 4 Ru, and to O and C of the species", "atoms_like_it_with_itself": 2, "bond_lengths_ang": {"Al": [2.52, 2.56, 2.61, 2.61, 2.62, 2.64], "Ru": [2.93, 2.97, 3.02, 3.04], "species O": [2.2], "species C": [2.31]}, "height_over_the_clean_face's_outermost_heavy_atom_ang": 0.1, "binding_energy_eV": {"r²SCAN": 278.87, "RPBE": 278.9, "PBEsol": 278.88}, "shifts": [{"from": "the substrate's own line", "eV": {"r²SCAN": 0.21, "RPBE": 0.19, "PBEsol": 0.2}, "initial-state_part_in_r²SCAN_eV": 0.31, "final-state_part_in_r²SCAN_eV": -0.1}], "in_r²SCAN": {"bader_charge_without_and_with_the_hole_e": [-1.42, -1.31], "range_of_the_like_atoms'_initial-state_shifts_from_this_one_eV": [0.0, 0.06], "correction_for_the_hole's_images_already_included_eV": 0.0}}, {"line": "Ru 3d5/2", "atom": "Ru11", "which_is": "surface Ru bonded to 6 Al and 4 Ru, and to 2 C of the species", "atoms_like_it_with_itself": 1, "bond_lengths_ang": {"Al": [2.6, 2.61, 2.65, 2.69, 2.74, 2.78], "Ru": [2.92, 2.93, 3.11, 3.16], "species C": [1.98, 2.12]}, "height_over_the_clean_face's_outermost_heavy_atom_ang": 0.2, "binding_energy_eV": {"r²SCAN": 279.38, "RPBE": 279.39, "PBEsol": 279.35}, "shifts": [{"from": "the substrate's own line", "eV": {"r²SCAN": 0.72, "RPBE": 0.68, "PBEsol": 0.67}, "initial-state_part_in_r²SCAN_eV": 0.63, "final-state_part_in_r²SCAN_eV": 0.09}], "in_r²SCAN": {"bader_charge_without_and_with_the_hole_e": [-0.89, -0.92], "correction_for_the_hole's_images_already_included_eV": 0.0}}, {"line": "Ru 3d5/2", "atom": "Ru12", "which_is": "surface Ru bonded to 6 Al and 4 Ru, and to C of the species", "atoms_like_it_with_itself": 2, "bond_lengths_ang": {"Al": [2.55, 2.59, 2.6, 2.62, 2.63, 2.65], "Ru": [2.93, 2.97, 3.01, 3.02], "species C": [2.06]}, "height_over_the_clean_face's_outermost_heavy_atom_ang": 0.1, "binding_energy_eV": {"r²SCAN": 278.69, "RPBE": 278.73, "PBEsol": 278.71}, "shifts": [{"from": "the substrate's own line", "eV": {"r²SCAN": 0.03, "RPBE": 0.02, "PBEsol": 0.02}, "initial-state_part_in_r²SCAN_eV": 0.04, "final-state_part_in_r²SCAN_eV": -0.01}], "in_r²SCAN": {"bader_charge_without_and_with_the_hole_e": [-1.46, -1.35], "range_of_the_like_atoms'_initial-state_shifts_from_this_one_eV": [0.0, 0.17], "correction_for_the_hole's_images_already_included_eV": 0.0}}], "agreement_of_the_functionals": {"shifts_whose_sign_they_agree_on": 12, "shifts_whose_sign_they_disagree_on": 0, "other_shifts_within_0.1_eV_of_zero_in_one_or_more": 1, "their_mean_span": "0.12 eV, or 6% of the shifts' mean size"}, "clean_face's_top_atoms'_binding_energies_in_r²SCAN_eV": ["Ru bonded to 6 Al and 4 Ru, 0.0 Å deep: 278.53", "Al bonded to 6 Ru and 4 Al, 0.0 Å deep: 71.71", "Al bonded to 8 Ru and 6 Al, 2.1 Å deep: 71.68", "Ru bonded to 8 Al and 6 Ru, 2.1 Å deep: 278.81"], "structure": {"about": "In Å, with z along the outward normal. The atoms with lines are numbered, and the rest of the species and the slab's nearest atoms follow.", "cell_ang": [[11.907, 0.0, 0.0], [-5.954, 8.42, 0.0], [0.0, 0.0, 23.0]], "atoms": ["Ru1 0.00 0.00 0.00", "O2 -2.23 -2.05 0.15", "C3 1.64 -2.56 -0.55", "C4 -1.25 -1.51 -0.40", "O5 2.03 -2.79 0.55", "C6 -0.05 -0.92 2.00", "C7 -0.12 0.48 2.16", "C8 -1.27 1.12 2.87", "Al9 -1.41 -0.07 -2.16", "Ru10 -2.85 2.04 -1.98", "Ru11 0.15 -2.24 -1.81", "Ru12 3.07 -2.20 -1.99", "C 2.03 0.58 0.96", "C 0.96 1.25 1.59", "C 0.96 2.75 1.66", "H 2.37 -0.40 1.27", "H 2.81 1.20 0.51", "H 1.70 3.17 0.98", "H -0.01 3.19 1.42", "H 1.22 3.06 2.68", "H -1.50 2.11 2.50", "H -1.03 1.19 3.93", "H -2.16 0.50 2.77", "H -0.92 -1.50 2.28", "H 0.89 -1.46 2.04", "C -1.19 1.53 -0.46", "O -2.14 2.09 0.11", "Ru 0.07 2.07 -1.97", "Ru -2.77 -2.22 -1.96", "Al 1.59 -4.37 -2.12", "Ru -2.86 -0.08 -4.16", "Ru 0.13 -0.08 -4.13", "Al 4.60 -4.24 -2.14", "Al 1.61 -0.03 -2.00", "Al 1.61 -2.19 -4.13", "Al 4.56 -0.07 -2.07", "Al -1.37 2.04 -4.13", "Al -1.34 -4.37 -2.09", "Al -4.32 -0.12 -2.07", "Al -4.35 2.02 -4.16", "Al 4.59 -2.18 -4.16", "Ru -2.90 -6.36 -2.06", "Al -1.37 -2.19 -4.15", "Ru 6.04 -2.16 -2.06", "Ru -5.83 1.97 -2.07", "Ru 3.07 -0.09 -4.13", "Ru 3.09 -4.29 -4.16", "Ru 0.11 -4.28 -4.15", "Al 7.54 -4.25 -2.08"]}, "run_times": ["the ground state of a slab in VASP, in PBEsol and then RPBE and then r²SCAN (87 atoms): 1,408 s on 16 vCPUs (AMD EPYC).", "a core hole of a slab in VASP, in PBEsol and then RPBE and then r²SCAN, 12 runs (87 atoms): 832 to 1,620 s each on 16 vCPUs (AMD EPYC, Intel Xeon)."]}